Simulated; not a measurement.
{"formula": "Tl2PaSn2S6", "space_group": "C2/m", "property": "Mössbauer parameters", "of": {"nucleus": "119Sn"}, "method": {"name": "r²SCAN+rVV10", "program": "dft", "known_error": "In our tests its isomer shifts missed 27 measured ones by 0.12 mm/s on average, and its splittings were typically a quarter off, and too large for tin(II)."}, "notes": ["The parameters are for atoms at rest. Velocities are for the γ ray of 23.87 keV. The splitting has the sign of eQVzz, for the excited level's tabulated quadrupole moment Q of −132 mb (Stone, IAEA, INDC(NDS)-0833, 2021).", "The isomer shift is against CaSnO₃ or SnO₂, from the density at the nucleus by a straight line that is fitted to the measured shifts of 27 sites. How well it ranks similar crystals hasn't been tested.", "Spin–orbit coupling is left out, which can move the gradients at and beside Tl, Pa and Sn. In our tests it moved some heavy elements' by next to nothing, and Bi's in Bi₂Se₃ by over half.", "The remaining notes are on the crystal's structure and ground state.", "Few compounds of Pa have been made, so a missing competing phase is likelier than usual."], "values": {"sites": {"Sn": {"isomer_shift_mm_per_s": 3.26, "quadrupole_splitting_mm_per_s": -0.09, "Vzz_1e21_V_per_m2": 1.08, "asymmetry": 0.23, "Vzz_axis": "at 81° to its shortest bond (to S)"}}}, "structure": {"cell": {"a": 6.996, "b": 11.984, "c": 7.711, "beta": 107.8}, "sites": [["Tl", "4g", 0, 0.1707, 0], ["Pa", "2c", 0, 0, 0.5], ["Sn", "4h", 0, 0.3324, 0.5], ["S", "4i", 0.2462, 0, 0.2975], ["S", "8j", 0.2259, 0.1607, 0.6969]], "relaxed_in": "r²SCAN+rVV10", "starting_structure": "a calculated one from the Alexandria database"}, "ground_state": {"method": "r²SCAN+rVV10", "program": "dft", "energy_above_hull_meV_per_atom": 51, "magnetic_order": "none"}, "notes_on_the_results": {"notes": ["By Löwdin's projections, Sn's valence shell holds 1.72 s and 1.68 p electrons, of which the p orbital along the axis of Vzz holds 0.56 electrons, and the two across it 0.56 each on average. These counts move charge from anions to cations, so they compare only between sites with like neighbours, and to about 0.03 electron. In our tests an imbalance of under 0.2 electron followed the gradient poorly. In a few test crystals an s electron was worth about +3.6 mm/s of shift, and a p electron −0.4.", "The remaining notes are on the crystal's structure and ground state.", "The ground state's Fermi level lies about 0.2 eV below a gap of about 0.9 eV, with 1 hole between them for every 11 atoms."]}, "run_times": {"this_property": ["r²SCAN+rVV10 single point with electric field gradients, 2 runs (11 atoms): 23 s (294 k-points) and 30 s (648 k-points) on 16 vCPUs (Intel Xeon).", "r²SCAN+rVV10 single point (11 atoms, 294 k-points): 25 s on 16 vCPUs (Intel Xeon).", "Together these used 21 vCPU-minutes."]}}